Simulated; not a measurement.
{"formula": "Ti4Sb2P", "space_group": "Pbam", "property": "Bader charges", "method": {"name": "r²SCAN, with Bader's analysis of the density", "program": "our DFT code", "known_error": "In our tests on over 100 crystals, our DFT code's and VASP's mean charges of an element differed by 0.01 e in the median, and by about 0.3 e at most, in perchlorates, where our DFT code's match a calculation with all the electrons."}, "notes": ["A Bader charge is not an oxidation state: in a salt it's usually smaller, and in an alloy it also counts how the atoms share the space.", "Our own script averages the atoms' charges, and gives any maximum of the density on a bond between two like atoms of a non-metal or metalloid to those atoms.", "Electrons between the atoms, as in an electride, count as an atom's unless the density has a maximum there.", "The values leave out spin–orbit coupling."], "structure": {"cell": {"a": 7.123, "b": 10.294, "c": 3.638}, "sites": [["Ti", "4g", 0.1958, 0.0751, 0], ["Ti", "4h", 0.1373, 0.7922, 0.5], ["Sb", "4g", 0.0765, 0.3455, 0], ["P", "2b", 0, 0, 0.5]], "relaxed_in": "r²SCAN", "starting_structure": "a calculated one from the Alexandria database"}, "values": {"mean_charges_e": {"Ti": 1.21, "Sb": -1.42, "P": -1.99}, "mean_basin_volumes_Å3": {"Ti": 12.2, "Sb": 30.7, "P": 23.2}}, "ground_state": {"method": "r²SCAN", "program": "our DFT code", "energy_above_hull_meV_per_atom": 99, "magnetic_order": "none"}, "run_times": {"this_property": ["Our DFT code, r²SCAN single point with Bader charges (14 atoms, 336 k-points): 27 s on 16 vCPUs (Intel Xeon)."]}}